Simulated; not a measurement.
{"formula": "CsCu2F4", "space_group": "C2/c", "property": "electric field gradients and quadrupole couplings", "method": {"name": "r²SCAN+U (U = 3 eV on Cu)", "program": "dft", "known_error": "In our tests on 74 crystals, none a known magnet or with a U, 83 quadrupole couplings lay typically 10% from the measured ones, but small ones can be far off, and in four salts with nearly degenerate d orbitals Fe's Mössbauer splittings were mostly 1.6 to 3 times too large."}, "notes": ["The gradients are for atoms at rest. Vzz is the tensor's principal value of largest size. A coupling is the size of eQVzz/h, for the isotope's tabulated quadrupole moment Q (Stone, IAEA, INDC(NDS)-0833, 2021). A site's number counts its element's sites in the structure's order.", "The gradients are those of the magnetic state, whose order, uneven filling of the orbitals or slight distortion can give a site a gradient or an asymmetry that the structure's symmetry forbids. Where it makes a site's atoms differ, the largest is given. An NQR line leaves out the hyperfine field of that order, which would split it.", "The remaining notes are on the crystal's structure and ground state.", "In our tests on five chlorides and bromides, the gap in r²SCAN with a U was up to 1.5 eV too narrow. We have tested no fluoride, whose gap may be several eV too narrow.", "r²SCAN+U can choose the wrong magnetic order, or give one to a crystal that really has none.", "With a U, an order of the d orbitals can distort a crystal far more than it really does."], "caution": "The crystal's structure or ground state is in some doubt; see the notes after the results.", "values": {"sites": {"Cs": {"Vzz_1e21_V_per_m2": -2.62, "asymmetry": 0.53, "isotope": "133Cs", "quadrupole_coupling_size_MHz": 0.217, "highest_NQR_line_MHz": 0.045}, "Cu1": {"Vzz_1e21_V_per_m2": 13.1, "asymmetry": 0.03, "Vzz_axis": "at 85° to its shortest bond (to F)", "isotope": "63Cu", "quadrupole_coupling_size_MHz": 69.9, "highest_NQR_line_MHz": 35.0}, "Cu2": {"Vzz_1e21_V_per_m2": -9.61, "asymmetry": 0.02, "Vzz_axis": "at 88° to its shortest bond (to F)", "isotope": "63Cu", "quadrupole_coupling_size_MHz": 51.1, "highest_NQR_line_MHz": 25.6}, "F1": {"Vzz_1e21_V_per_m2": 10.6, "asymmetry": 0.09}, "F2": {"Vzz_1e21_V_per_m2": 9.26, "asymmetry": 0.49}}}, "structure": {"cell": {"a": 8.944, "b": 10.558, "c": 6.481, "beta": 129.54}, "sites": [["Cs", "4e", 0, 0.3708, 0.25], ["Cu", "4a", 0, 0, 0], ["Cu", "4c", 0.25, 0.25, 0], ["F", "8f", 0.128, 0.171, 0.6623], ["F", "8f", 0.2404, 0.4071, 0.8506]], "relaxed_in": "r²SCAN+U (U = 3 eV on Cu)", "starting_structure": "a calculated one from the Alexandria database"}, "ground_state": {"method": "r²SCAN+U", "program": "dft", "energy_above_hull_meV_per_atom": 108, "magnetic_order": "antiferromagnetic", "kind_of_order_is_decided_in_this_method": false}, "notes_on_the_results": {"notes": ["By Löwdin's projections, Cu1's d orbitals hold 9.82 electrons, and dxy + dx²−y² − (dxz + dyz)/2 − dz² is 0.00, with z along the axis of Vzz; Cu2's d orbitals hold 9.25 electrons, and dxy + dx²−y² − (dxz + dyz)/2 − dz² is −0.64, with z along the axis of Vzz. These counts move charge from anions to cations, so they compare only between sites with like neighbours, and to about 0.03 electron. A positive imbalance makes Vzz more positive, but uneven p orbitals, which aren't counted, often outweigh it.", "The remaining notes are on the crystal's structure and ground state.", "The crystal's relaxation began in space group I4_1/a with 14 atoms in the primitive cell, and didn't keep that symmetry.", "The lowest calculated mixture of competing phases rests on the fitted energy of Cu, with which that metal's compounds are usually off by 0.1 eV for each of its atoms, and seldom by over 0.3. Alloys and other metal-rich compounds of Cu are left out in r²SCAN+U, and one of them might lower the mixture.", "Against the structure on which the magnetic orders were first compared, the lowest one's relaxation strains the crystal by up to 7.9% and shifts atoms by up to 0.19 Å.", "The electrons with a U may settle in several states, and this is the lowest that a search found in this cell."]}, "run_times": {"this_property": ["r²SCAN+U single point with electric field gradients (28 atoms, 216 k-points, spin-polarised): 3.7 min on 16 vCPUs (Intel Xeon).", "r²SCAN+U single point (28 atoms, 216 k-points, spin-polarised): 4.0 min on 16 vCPUs (Intel Xeon).", "Together these used 2.1 vCPU-hours."]}}